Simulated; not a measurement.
{"formula": "CuGaO2", "space_group": "R-3m", "property": "core-level binding energy in X-ray photoemission", "of": {"line": "Ga 2p3/2"}, "method": {"name": "HSE06 without the valence electrons' spin–orbit coupling, with a core electron taken out of one atom in a supercell of 64 atoms, and the valence electrons relaxed (ΔSCF)", "program": "dft", "known_error": "In our tests without moments, this calculation in HSE06 put 15 measured lines of elements past Ti too low by 0.4 to 2.8 eV, so only differences between one element's crystals should be set against measurements."}, "notes": ["The hole leaves the supercell charged. The DFT code adds 0.43 eV for its periodic images, with the electrons' permittivity of 4.5 to 5.9 that it gives in r²SCAN.", "Counted from the valence band's top, an energy tells as much of that top as of the atom's charge, and a spectrum that is counted from the Fermi level would lie higher.", "The energies are the calculation's own, with no measured line to set their scale. In the supercell, the DFT code's search for a lower state of the electrons was off. Satellites, vibrations and surfaces are left out.", "The remaining notes are on the crystal's structure and ground state.", "r²SCAN puts Cu's and Ag's filled d levels too high, so such a compound's gap is typically 0.8 to 1.5 eV too narrow, and can close."], "values": {"binding_energy_from_the_valence_band_top_eV": 1113.62, "counted_from": "the valence band's top"}, "structure": {"cell": {"a": 2.966, "c": 17.149}, "sites": [["Cu", "3a", 0, 0, 0], ["Ga", "3b", 0, 0, 0.5], ["O", "6c", 0, 0, 0.1079]], "relaxed_in": "r²SCAN", "starting_structure": "a calculated one from the Materials Project"}, "ground_state": {"method": "r²SCAN", "program": "dft", "energy_above_hull_meV_per_atom": 0, "magnetic_order": "none"}, "notes_on_the_results": {"notes": ["The same calculation in plain r²SCAN gives 1119.85 eV. Part of that difference is the core's own, and alike in all of the element's crystals."]}, "run_times": {"this_property": ["HSE06 single point (4 atoms, 432 k-points): 8 s on 16 vCPUs (AMD EPYC).", "r²SCAN DFPT permittivity and Born charges with their ground state (4 atoms, 400 k-points, 400-point k-mesh for the density and further k-points of its own for the field's response): 9 s on 4 vCPUs (AMD EPYC).", "pydefect, image-charge correction: 1 s on 4 vCPUs (Intel Xeon).", "HSE06 ΔSCF core-level binding energy from a ground state and a spin-polarised core-hole run (64 atoms, 3×3×3 k-mesh): 16 min on 32 vCPUs (AMD EPYC).", "r²SCAN single point (4 atoms, 432 k-points): 4 s on 4 vCPUs (AMD EPYC).", "r²SCAN ΔSCF core-level binding energy from a ground state and a spin-polarised core-hole run (64 atoms, 3×3×3 k-mesh): 62 s on 16 vCPUs (AMD EPYC).", "Together these used 8.8 vCPU-hours."]}}